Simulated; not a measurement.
{"formula": "Ba2TbNbO6", "space_group": "I4/m", "property": "relaxed structure and formation energy", "method": {"name": "r²SCAN", "program": "our DFT code", "known_error": "On compounds of trivalent lanthanides with 4f in the core in our tests, it missed measured volumes by 1.5% and five formation enthalpies by 0.1 eV per atom on average. Its competing phases and elements may have used one too. Put on one zero, their energies agreed within 0.13 meV per atom in nine of ten, but about one magnetic run in fifty ended in another state."}, "notes": ["A learned potential took the relaxation's first steps, and DFT finished it. No distortion of lower symmetry was looked for, except any that an order of spins or orbitals brings, so the crystal may be unstable against one.", "The hull is built from a list of measured and predicted phases of these elements, in the same method. Most of those were relaxed by a learned potential and then loosely by DFT, which in a few left the potential's cell as it was.", "A label such as O1 counts that element's sites, in the structure's order.", "Tb is calculated as trivalent, with its 4f electrons held in the core, so their moment and levels are left out. Its PAW file is pslibrary's, regenerated with an added f projector that was set by agreement with VASP.", "The gap in r²SCAN is usually too narrow, but the 4f levels that are left out, above all Pr's and Tb's, can really lie inside a wide gap, and make the real one narrower still."], "values": {"formation_energy_eV_per_atom": -3.388, "energy_above_hull_meV_per_atom": 0, "band_gap_eV": 3.6, "gap_is_direct": false, "least_direct_gap_eV": 3.61, "density_g_per_cm3": 6.8, "volume_Å3_per_atom": 15.21, "magnetic_order_without_4f_moments": "none", "dimensions_of_bonding": 3, "is_polar": false, "nearest_neighbours_Å": {"Nb–O": 2.0, "Tb–O": 2.26, "Ba–O": 2.82}, "neighbours": {"Ba": "12 O (4 at 2.82, 4 at 2.99 and 4 at 3.19 Å) [BaO₁₂ cuboctahedron]", "Tb": "6 O at 2.26 Å [TbO₆ octahedron]", "Nb": "6 O at 2.00 Å [NbO₆ octahedron]", "O1": "1 Nb at 2.00 Å, 1 Tb at 2.26 Å and 4 Ba at 2.99 Å", "O2": "1 Nb at 2.00 Å, 1 Tb at 2.26 Å and 4 Ba (2 at 2.82 and 2 at 3.19 Å)"}, "shortest_distances_of_other_pairs_Å": {"Ba–Tb": 3.67, "Ba–Nb": 3.67}, "lowest_mixture_of_other_formulas": [{"formula": "Ba4Nb2O9", "space_group": "P6_3/m", "share_of_atoms": 0.75, "formation_energy_eV_per_atom": -3.145, "structure_is_from": "the Materials Project"}, {"formula": "Tb2O3", "space_group": "Ia-3", "share_of_atoms": 0.25, "formation_energy_eV_per_atom": -3.864, "structure_is_from": "the Materials Project"}], "energy_above_that_mixture_meV_per_atom": -63}, "measured": ["Measured at an unlisted temperature: a = 5.984 Å and c = 8.482 Å (Fu and IJdo, Journal of Solid State Chemistry 179, 1022, 2006; COD 1528501). The relaxed volume is 0.1% larger. In the measured cell, the relaxed fractional coordinates put every atom within 0.06 Å of its measured place.", "Measured: volume 15.19 Å³/atom (diffraction)."], "structure": {"cell": {"a": 5.975, "c": 8.518}, "sites": [["Ba", "4d", 0, 0.5, 0.25], ["Tb", "2a", 0, 0, 0], ["Nb", "2b", 0, 0, 0.5], ["O", "4e", 0, 0, 0.2651], ["O", "8h", 0.2343, 0.2967, 0]], "relaxed_in": "r²SCAN", "before_relaxation": {"source": "a measured one from the Crystallography Open Database", "space_group": "I4/m", "cell": {"a": 5.984, "c": 8.482}, "sites": [["Ba", "4d", 0, 0.5, 0.25], ["Tb", "2a", 0, 0, 0], ["Nb", "2b", 0, 0, 0.5], ["O", "4e", 0, 0, 0.271], ["O", "8h", 0.242, 0.292, 0]]}}, "notes_on_the_results": {"notes": ["The formation energy is relative to bcc Ba, hcp Tb (with weak ferromagnetic 5d moments in r²SCAN; another order or stacking of that metal may lie slightly lower), bcc Nb and O₂ molecules.", "Another structure of this formula, one built by analogy with a form of Ba₂NdNbO₆, in space group C2/m, is level with the crystal, and has nearly the same volume.", "The relaxed crystal is itself among the listed phases, one from the Materials Project, and the Materials Project or the COD lists a sample in its space group.", "Formation energies here have false steps from one lanthanide to the next. In our tests against measurement, and relative to La₂O₃, the sesquioxides in plain r²SCAN are bound too weakly by 0.4 eV for each Pr, 0.25 for Nd and 0.1 for Sm, and too strongly for Tb to Tm. The steps are smaller in alloys. The energy above the hull mostly cancels these steps. These calculations overstate the lanthanides' contraction. In our r²SCAN tests against measured cells, insulators' volumes were typically 2% too large with Pr or Nd and 1 to 2% too small with Dy to Tm, against 0.5% too large with Y, La or Lu.", "No moments survive from a start with parallel spins.", "The band gap is indirect, from the zone-boundary point k = (0, 0, 1) to the zone-boundary point k = (0.5, 0.5, 0). The least direct gap lies at the zone-boundary point k = (0.5, 0.5, 0). Here k is in the reciprocal axes of the conventional cell."]}, "run_times": {"relaxation_and_ground_state": ["Our DFT code, r²SCAN single point, 2 runs (10 atoms): 7 s (4×4×4 k-mesh, spin-polarised) and 8 s (245 k-points) on 4 vCPUs (AMD EPYC).", "Our DFT code, r²SCAN relaxation (10 atoms, 4×4×4 k-mesh, 5 steps): 10 s on 4 vCPUs (AMD EPYC).", "Our DFT code, r²SCAN single point with band energies, 2 runs (10 atoms, 4×4×4 k-mesh): 8 s (bands at 35 k-points) and 9 s (bands at 77 k-points) on 4 vCPUs (AMD EPYC).", "Together these used 2.8 vCPU-minutes."]}}